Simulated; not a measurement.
{"formula": "CrRu6Ga5", "space_group": "Cmmm", "property": "orbital make-up of the electronic states", "method": {"name": "r²SCAN, with Löwdin's projections of the states", "program": "our DFT code", "known_error": "In our tests on 61 crystals, our DFT code and VASP agreed within 0.05 eV on a centre and 1 point on a share nine times in ten, but another choice of orbitals often changes a share by 10 to 60% of itself, and typically moves a centre by 0.1 eV, or by 0.3 for an early metal's d and 0.7 for a metal's p."}, "notes": ["Our DFT code projects the states on free atoms' orbitals, made orthogonal by Löwdin's method, and our own script averages over energy, so counts and shares are approximate.", "A shell's centre is the mean energy of the middle 80% of its filled states, over all its element's atoms, and its marks are the means around their 10% and 90% points. Its count includes its share of the bonds, so a formally empty shell has one too.", "Energies are from the Fermi level, and states are counted down to −12 eV, or −17 for Cr 3d, Ga 4s and Ga 4p. A shell may have gaps between its marks, so its centre is a mean and needn't be a level. Weight in a distant band can pull a mark far out, and the centre too.", "Densities of states are of both spins, and are converged to about 5%, except beside narrow peaks and in dips. Those at the Fermi level are averaged over about 0.1 eV, so beside a steep edge they take in its tail.", "The rest of the states lies in shells that aren't named, such as most elements' outer s, or in no orbital, as between the atoms. Most metals' empty p shells aren't projected on, so their neighbours' counts and shares take in part of that weight.", "The remaining notes are on the crystal's structure and ground state.", "r²SCAN can give a metal moments that are too large, or that the real one lacks, and can choose the wrong order."], "values": {"filled_shells": {"Cr 3d": {"electrons_per_atom": 4.8, "centre_eV": -1.89, "lower_mark_eV": -4.3, "upper_mark_eV": -0.3}, "Ru 4d": {"electrons_per_atom": 7.4, "centre_eV": -2.16, "lower_mark_eV": -4.8, "upper_mark_eV": -0.4}, "Ga 4s": {"electrons_per_atom": 1.0, "centre_eV": -7.38, "lower_mark_eV": -9.4, "upper_mark_eV": -3.9}, "Ga 4p": {"electrons_per_atom": 2.1, "centre_eV": -3.82, "lower_mark_eV": -7.6, "upper_mark_eV": -1.1}}, "states_at_the_fermi_level_per_eV_per_atom": 0.76, "mean_states_per_eV_per_atom_in_ranges_from_the_fermi_level": {"−1.5 to 0 eV": 1.17, "−0.3 to 0 eV": 1.06, "0 to 0.3 eV": 0.57, "0 to 1.5 eV": 0.36}, "shares_at_the_fermi_level_percent": {"Ru 4d": 78, "Cr 3d": 9, "Ga 4p": 8, "Ga 4s": 1, "the rest": 4}, "states_at_the_fermi_level_per_eV_per_atom_of_its_element": {"Cr 3d": 0.82, "Ru 4d": 1.2, "Ga 4s": 0.021, "Ga 4p": 0.15}}, "structure": {"cell": {"a": 4.24, "b": 12.698, "c": 6.004}, "sites": [["Cr", "2a", 0, 0, 0], ["Ru", "4l", 0, 0.5, 0.2548], ["Ru", "8n", 0, 0.1685, 0.2496], ["Ga", "2d", 0, 0, 0.5], ["Ga", "4i", 0, 0.3384, 0], ["Ga", "4j", 0, 0.3345, 0.5]], "relaxed_in": "r²SCAN", "starting_structure": "a calculated one from the Alexandria database"}, "ground_state": {"method": "r²SCAN", "program": "our DFT code", "energy_above_hull_meV_per_atom": 0, "magnetic_order": "ferromagnetic"}, "notes_on_the_results": {"notes": ["Within 1.5 eV of the Fermi level the density of states, per eV and atom and averaged over about 0.1 eV, is highest (1.38) at −0.40 eV. Within 1.5 eV of the Fermi level it is lowest (0.20) at +0.80 eV."]}, "run_times": {"this_property": ["Our DFT code, r²SCAN single point with density of states (12 atoms, 486 k-points, 2,816-point k-mesh for the density of states, spin-polarised): 1.7 min on 16 vCPUs (AMD EPYC)."]}}